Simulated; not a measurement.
{"formula": "Cu6Hg3Sb4S12", "space_group": "R3", "property": "spin–orbit splittings at the band edges", "method": {"name": "r²SCAN with spin–orbit coupling", "program": "dft", "known_error": "In our tests on 11 semiconductors with no atom heavier than tellurium, r²SCAN's split-off energies were typically 5% under the measured ones (in Carrier and Wei, arXiv:cond-mat/0403409), while its gaps are usually too narrow, and its spin splittings have had only one test against measurement (Sakano et al., arXiv:1205.3005)."}, "notes": ["The bands, and so the gap, were made self-consistent with spin–orbit coupling, with no atom moved.", "The remaining notes are on the crystal's structure and ground state.", "r²SCAN puts Cu's and Ag's filled d levels too high, so such a compound's gap is typically 0.6 to 1.1 eV too narrow, and can close."], "caution": "Some of these results are doubtful; see the notes after them.", "structure": {"cell": {"a": 14.076, "c": 9.511}, "sites": [["Cu", "9b", 0.0305, 0.4386, 0], ["Cu", "9b", 0.0512, 0.8931, 0.6725], ["Hg", "9b", 0.106, 0.7443, 0.0066], ["Sb", "3a", 0, 0, 0.3059], ["Sb", "9b", 0.1657, 0.049, 0.9954], ["S", "9b", 0.027, 0.4236, 0.759], ["S", "9b", 0.0623, 0.8864, 0.4304], ["S", "9b", 0.1047, 0.764, 0.7312], ["S", "9b", 0.1899, 0.0612, 0.7392]], "relaxed_in": "r²SCAN", "starting_structure": "a calculated one from the Materials Project"}, "values": {"r²SCAN_gap_without_the_coupling_eV": 0.43, "r²SCAN_gap_with_the_coupling_eV": 0.4, "valence_top_at": "Γ", "conduction_bottom_at": "Γ", "valence_spin_splitting_meV": 0, "valence_spin_splitting_coefficient_α_eV_Å": 0.15, "conduction_spin_splitting_meV": 0, "conduction_spin_splitting_coefficient_α_eV_Å": 0.08}, "ground_state": {"method": "r²SCAN", "program": "dft", "energy_above_hull_meV_per_atom": 16, "magnetic_order": "none"}, "notes_on_the_results": {"notes": ["r²SCAN's gap with the coupling, 0.40 eV, is well under HSE06's with spin–orbit coupling, 1.09, which can make the spin splittings many times too large.", "Without the coupling, the valence edge at Γ has three levels within 73 meV. With it, the second pair of levels there lies 48 meV lower than the first, and the third 104 meV lower. The closest fit to one threefold level has a split-off energy of 58 meV, with the reverse of the coupling's sign in p orbitals. That doesn't count as a value, since unrelated levels can fit an energy so far under their spread by chance.", "Without the coupling, the conduction edge isn't a threefold level that lies clear of the other bands, so it gets no split-off energy.", "Spins at the valence edge: the band's two branches lie within 1 meV of each other. Near Γ they part by 2αk, with a linear coefficient α of 0.15 eV Å across [0 0 1] and 0.09 along it. The spins keep mostly to one axis, along [0 0 1]. Their component along it makes up 99% of their squared length, with each direction of k weighted by its splitting squared. But the spin–orbit field that splits the branches keeps less to one axis than the spins do, since they follow it more fully along some axes than along others. The field's share, which is the largest α² over the sum of α² along α's three principal axes, is 42%, and counts as the overall share. Rashba's pattern makes up 1% of the spins' squared length, with the same weights.", "Spins at the conduction edge: the band's two branches lie within 1 meV of each other. Near Γ they part by 2αk, with a linear coefficient α of 0.08 eV Å across [0 0 1] and under 0.05 along it. The spins mix Rashba's pattern with a radial one. Their component along any one axis makes up at most 43% of their squared length, with each direction of k weighted by its splitting squared. Rashba's pattern makes up 81% of the spins' squared length, with the same weights.", "The remaining notes are on the crystal's structure and ground state.", "The ground state's band edges weren't searched for again with spin–orbit coupling, so its gap with that may be too wide."]}, "run_times": {"this_property": ["r²SCAN+SOC single point with band energies (25 atoms, 3×3×3 k-mesh, with a search for the band edges over many further k-points): 1.9 min on 16 vCPUs (AMD EPYC)."]}}